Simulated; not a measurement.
{"film": "amorphous InGaZnO₄", "defect": "one H in an oxygen vacancy", "method": "Plane-wave PAW DFT in VASP 6.6.1, with the potentials In_d, Ga_d_GW, Zn, O and H, at 450 eV, in a periodic amorphous cell of about 72 metal atoms, made self-consistent at the one k-point (¼, ¼, ¼). Each run begins with a rough one in PBEsol, which in a charged cell gives a BRMIX warning, as it starts from neutral atoms. Every run is a single point at a structure that r²SCAN relaxed in our DFT code, in a cell that a learned potential had quenched. A defect's structure is a minimum from a search about one site. It needn't be the lowest there, nor its charge the stable one. The cell has one defect for about 100 O, and a uniform background cancels any charge. Its O are matched to the perfect film's by the least movement, which also names any vacant site, and a distance from the defect is from the nearest of that site and its H. r²SCAN and LAK are meta-GGAs, and HSE06 is a screened hybrid. A quadrupole coupling, as NMR sees it, is C_Q = eQV_zz/h, where V_zz is the largest principal value in size of the electric field gradient at the nucleus, with the atoms at rest and no spin. η is that tensor's asymmetry, from 0 to 1, and near 1 the sign of C_Q means little. Q is 2.85783 for ²H, −25.58 for ¹⁷O, 772 for ¹¹⁵In, 107 for ⁷¹Ga and 122 for ⁶⁷Zn, in mb (Pyykkö, Mol. Phys. 116, 1328, 2018), the last good to 8%. The cores are frozen, so their polarisation is left out. The atoms described are any H, any hydroxyl's O, the nearest metal to any H on metal and, where electrons are trapped, the nearby metal or pair of metals whose spheres gain most s electrons in r²SCAN. Beside an H, those must also match the metals that hold the electrons in our DFT code. If that leaves no O or no metal, the most changed one is added, which is that within 4 Å whose 1s level the defect moves most, up or down. In, Ga and Zn count as bonded to O within 2.65, 2.35 and 2.5 Å, and to H within 2.45, 2.2 and 2.25, and H to O within 1.3.", "film's_making": "The film is modelled by 8 cubic, periodic and stoichiometric cells of 168 atoms, with no surface and no hydrogen of their own. A learned potential cooled each from a melt, at 10 K/ps from 1,900 to 700 K, at no pressure. r²SCAN relaxed the cells to zero pressure, though a cube keeps a shear stress of about 1 GPa, and aged them: it put a vacancy (neutral, and +2) or a proton at each O, or a hydride beside each metal atom, relaxed, undid that and relaxed again, and kept any form that was over 0.04 eV lower with no O–O or metal–metal bond. A wider search can still find lower ones. A sputtered or ALD film isn't made so, and its structure may differ.", "known_errors": "Against PySCF's r²SCAN with all electrons in 11 small molecules, the gradients at In, Ga and Zn were on average 10 to 12% too small with the usual potentials, and 2 to 4% with semicore ones, which free the next s and p shells. With either they were about 4% too small at O, and 3% too large at H. In four cells of amorphous InGaZnO₄, semicore potentials raised In's by 10%, Ga's by 9% and Zn's by 4%. No value here is corrected for that. In five defects' cells with the usual potentials, a cutoff of 600 eV or four k-points moved an element's in r²SCAN by under 1% on average. No larger cell was tried, and no second code has repeated a film.", "lab_check": "Against seven measured couplings of Zn, Ga and O in crystalline oxides and hydroxides, r²SCAN's median miss was 20%, which misses our bar of 15%, LAK's 20% and HSE06's 18%. r²SCAN's were 20 to 26% too small at three Ga, 43% at the one Zn, and up to 17% too large at three O. With semicore potentials, which we tried afterwards, its median miss was 18%. We found none at In or H, or in a film.", "series": "Quadrupole couplings: single H atoms in oxygen vacancies in amorphous InGaZnO₄", "cell": {"name": "cell 1, site 157", "atoms_with_no_defect": "In24 Ga24 Zn24 O96", "side_Å": 12.93, "film's_density_g/cm³": 5.84}, "charge": "+1", "hydrogen_is": "H on metal", "metals_about_the_vacant_site_in_the_perfect_film": "GaZn2", "atoms_within_4_Å_of_the_defect_or_described_below,_by_their_numbers_in_this_cell,_xyz_in_Å": "the vacant site: -0.21 -0.46 0.25; H 167: 0.00 0.00 0.00; Zn 62: -0.29 1.17 1.21; Ga 47: -1.11 0.53 -1.40; Zn 64: 1.16 -1.10 -1.23; O 123: -0.83 -1.32 -1.87; O 139: -1.94 1.68 0.08; O 146: 2.55 0.02 -0.37; O 91: -2.75 -1.07 0.45; Zn 58: -2.02 -1.21 2.22; O 138: -0.97 0.32 2.87; O 87: -0.20 1.66 -2.44; O 106: 0.77 2.71 1.03; In 5: -2.42 -2.67 -0.81; Zn 60: 2.92 1.06 1.31; Ga 34: -3.46 0.50 -0.19; O 99: -1.31 -3.02 2.23; O 107: -2.94 0.39 -1.95; O 95: 1.98 -2.85 -1.33; O 111: 1.78 -0.46 -3.14; Zn 54: 0.91 -0.10 3.70; Zn 48: 2.96 0.82 -2.13; O 124: 1.93 1.28 2.95; Ga 25: 0.64 0.85 -3.80", "about_this_form": ["A wider search in r²SCAN has since found a lower form at this site and charge.", "The film doesn't go back once this defect is undone, so its changes include a lasting rearrangement."], "nuclei": [{"nucleus": "²H of atom 167", "is": "an H on metal", "neighbours_(and_how_many_O_each_metal_has)": "Zn at 1.71 Å (3 O), Ga at 1.86 Å (4 O), Zn at 2.02 Å (4 O); nearest O at 2.44 and 2.57 Å", "C_Q_MHz": {"r²SCAN": 0.041, "LAK": 0.043, "HSE06": 0.043}, "η": {"r²SCAN": 0.96, "LAK": 0.95, "HSE06": 0.97}}, {"nucleus": "¹⁷O of atom 87", "is": "the most changed O within 4 Å", "neighbours_(and_how_many_O_each_metal_has)": "Ga at 1.79 Å (4 O), Ga at 1.79 Å (4 O)", "from_the_defect_Å": 2.96, "in_the_perfect_film": "Ga at 1.79 Å (4 O), Ga at 1.83 Å (4 O), Zn at 1.96 Å (4 O)", "moved_from_there_Å": 1.14, "in_the_perfect_film_in_r²SCAN": {"C_Q_MHz": 4.93, "η": 0.65}, "C_Q_MHz": {"r²SCAN": -4.33, "LAK": -4.04, "HSE06": -4.54}, "η": {"r²SCAN": 0.96, "LAK": 0.96, "HSE06": 0.98}}, {"nucleus": "⁶⁷Zn of atom 62", "is": "the nearest metal to an H on metal", "neighbours": "O at 1.88, 1.98 and 2.06 Å; H at 1.71 Å; nearest metal Ga at 2.81 Å", "from_the_defect_Å": 1.71, "in_the_perfect_film": "O at 1.94, 2.00, 2.05, 2.06 and 2.33 Å; nearest metal Zn at 2.98 Å", "moved_from_there_Å": 0.12, "in_the_perfect_film_in_r²SCAN": {"C_Q_MHz": -18.0, "η": 0.34}, "C_Q_MHz": {"r²SCAN": -20.4, "LAK": -20.6, "HSE06": -21.0}, "η": {"r²SCAN": 0.96, "LAK": 0.99, "HSE06": 0.97}}], "other_atoms_within_4_Å": {"columns": "the atom (and its neighbours), its distance from the defect in Å, C_Q in MHz in the perfect film in r²SCAN, the same here in r²SCAN, LAK and HSE06, and η here in r²SCAN", "rows": ["Ga 47 (4 O and 1 H, was 4 O) 1.86 8.4 -16.8 -16.7 -17.5 0.67", "Zn 64 (4 O and 1 H, was 3 O) 2.02 50.4 17.5 18.2 18.1 0.57", "O 123 (InGaZn2, was InGaZn) 2.37 2.78 -2.39 -2.29 -2.42 0.69", "O 139 (Ga3Zn, was Ga2Zn) 2.57 5.28 2.57 2.42 2.68 0.66", "O 146 (Zn4) 2.58 -2.39 -1.93 -1.76 -1.96 0.45", "O 91 (InGaZn) 2.62 4.29 4.96 4.59 5.12 0.43", "Zn 58 (4 O) 2.78 16.6 8.3 8.5 8.5 0.48", "O 138 (InZn3) 2.84 -2.14 -1.39 -1.33 -1.54 0.86", "O 106 (InGaZn, was GaZn2) 3.00 4.79 -3.59 -3.39 -3.74 0.86", "In 5 (5 O) 3.30 -164 -230 -229 -242 0.32", "Zn 60 (4 O) 3.37 24.0 20.5 20.9 -21.1 0.97", "Ga 34 (4 O) 3.42 -21.4 -28.8 -28.8 -30.2 0.57", "O 99 (Ga2Zn) 3.42 4.97 4.87 4.58 5.01 0.58", "O 107 (Ga2Zn) 3.55 5.23 2.61 2.53 2.73 0.55", "O 95 (InGaZn, was InGaZn2) 3.60 2.37 5.57 5.28 5.76 0.17", "O 111 (GaZn3, was In2GaZn) 3.64 3.35 -2.91 -2.78 -3.02 0.95", "Zn 54 (4 O) 3.65 -17.5 -24.1 -24.3 -25.3 0.43", "Zn 48 (4 O) 3.74 -12.3 -19.9 -20.1 -21.0 0.19", "O 124 (InZn2, was InZn3) 3.75 3.74 4.61 4.37 4.76 0.32", "Ga 25 (4 O) 3.95 16.4 -14.2 -14.0 -14.8 0.87"]}, "run_times": ["r²SCAN ground state, with core levels and field gradients, in VASP, 2 runs (168 atoms): 577 to 784 s each on 16 vCPUs (AMD EPYC).", "LAK ground state, with core levels and field gradients, in VASP (168 atoms): 833 s on 16 vCPUs (AMD EPYC).", "HSE06 ground state, with core levels and field gradients, in VASP (168 atoms): 3,462 s on 16 vCPUs (AMD EPYC)."]}